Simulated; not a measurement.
{"material": "amorphous Si₈₂Ca₁₈ oxynitride with 62% N", "family": "silicate glasses and oxynitrides", "design": {"base": "Si", "second": "Ca", "second_percent": 18, "third": null, "third_percent": 0, "fourth": null, "fourth_percent": 0, "nitrogen": 62}, "nominal_atomic_percent": {"Ca": 7.53, "N": 36.05, "O": 22.1, "Si": 34.32}, "method": "One cell of this glass, which learned potentials quenched from the melt and DFT then relaxed. One cell's values scatter about the glass's. Springs kept the hot anions from pairing. So fast a quench leaves more disorder than a real glass has, and the composition may really crystallise or unmix. VASP then calculated the cells in r²SCAN+rVV10 at one k-point, without spin. A cell counts as relaxed if no force is over 0.15 eV/Å. A learned potential proposes how the ions follow a strain or a field, and directions in which it slides are pinned. That can leave one cell's modulus a fifth too high. The moduli are Voigt's averages, an upper bound. Neighbours are counted within 1.32 times the cation's usual distance to its three nearest anions, and their means are over the cations. The mean bond length averages each kind of bond's median. The formation energy is from the elements' crystals and molecules, whose runs had their own cutoff and k-meshes, with no correction. The electrons' responses are plain r²SCAN's. The spectrum is of independent electrons on a finer mesh, with the empty bands raised by HSE06's shift. Tauc's line is fitted where α is 30,000 to 200,000 per cm, and no gap is given where it ends well below the cells' lowest transitions. The index is at 633 nm, from ε∞ in a finite field, with that spectrum's dispersion.", "check_against_measurements": {"summary": "Against measurements on dense films and bulk glasses of oxides and oxynitrides, this method's mean error, and its root-mean-square error in a change, were: density 1% low and 5% (45 cases); Young's modulus 18% low and 21% (29 cases); index 1% high and 3% (34 cases); dielectric constant κ 3% low and 37% (76 cases); Tauc gap 13% low and 23% (31 cases, and 1 with no value). Over amorphous materials of all sorts, they were 1% high and 2% for 50 bond lengths, and 1% high and 13% for 53 coordination numbers. No formation energy or thermal conductivity was compared.", "properties": {"density": {"bar": "met", "least_change_taken_as_resolved": "12%"}, "Young's modulus": {"bar": "missed, with an error in a change of 21% (23% among films), against a bar of 11% and 64% for predicting no change", "least_change_taken_as_resolved": "26%"}, "refractive index": {"bar": "missed, with an error in a change of 4.1% among films, against a bar of 3.5% and 19% for predicting no change", "least_change_taken_as_resolved": "7%"}, "dielectric constant κ": {"bar": "missed, with an error in a change of 37% (45% among films), against a bar of 15% and 90% for predicting no change", "least_change_taken_as_resolved": "45%"}, "Tauc gap": {"bar": "missed, with an error in a change of 23%, against a bar of 9% and 39% for predicting no change", "least_change_taken_as_resolved": "26%"}, "mean bond length": {"bar": "missed, with an error in a change of 2.7% among films, against a bar of 2% and 22% for predicting no change", "least_change_taken_as_resolved": "4%"}, "mean coordination number": {"bar": "missed, with an error in a change of 13% (15% among films), against a bar of 10% and 69% for predicting no change", "least_change_taken_as_resolved": "17%"}}}, "atoms_in_the_cell": {"Ca": 7, "N": 36, "O": 23, "Si": 35}, "density_g_per_cm3": 2.866, "youngs_modulus_gpa": 143.68, "mean_coordination": 4.333, "mean_bond_length_angstrom": 1.887, "formation_energy_ev_per_atom": -1.785, "static_dielectric_constant": 8.872, "refractive_index": 1.861, "tauc_gap_ev": 4.563, "bulk_modulus_gpa": 97.448, "shear_modulus_gpa": 57.276, "electronic_dielectric_constant": 3.374, "hse06_gap_between_levels_at_gamma_ev": 4.099, "failures": [], "structure_from_the_learned_potential": {"cubic_cell_side_angstrom": 10.756, "positions_angstrom": {"Ca": [[2.705, 1.086, 7.219], [5.245, 1.125, 1.592], [9.119, 3.471, 1.038], [9.583, 3.322, 4.7], [1.041, 0.336, 10.455], [7.408, 0.521, 4.808], [8.386, 0.124, 9.624]], "N": [[5.177, 4.551, 2.48], [0.334, 2.133, 1.456], [6.784, 10.085, 0.552], [0.945, 7.482, 2.26], [9.147, 2.776, 6.977], [3.387, 9.582, 6.816], [6.893, 2.7, 0.891], [2.757, 9.669, 1.069], [1.203, 2.774, 7.82], [2.539, 4.973, 6.534], [7.606, 9.294, 3.17], [2.142, 7.205, 10.615], [2.745, 7.257, 7.972], [2.461, 9.761, 9.078], [9.434, 6.921, 9.558], [2.819, 2.786, 2.983], [2.969, 5.501, 3.856], [2.459, 4.755, 1.295], [0.775, 10.407, 2.651], [6.883, 4.387, 8.097], [3.978, 7.229, 5.555], [9.448, 3.88, 9.298], [1.571, 0.84, 5.08], [2.757, 4.749, 9.212], [2.963, 2.402, 0.239], [1.166, 6.71, 4.978], [4.96, 5.702, 7.694], [9.713, 1.031, 3.911], [4.974, 4.554, 10.489], [5.767, 8.925, 7.203], [10.443, 9.078, 4.558], [7.851, 4.543, 3.44], [7.414, 6.654, 6.486], [4.643, 8.76, 9.904], [9.237, 7.06, 3.796], [5.842, 4.39, 5.321]], "O": [[2.729, 8.613, 3.64], [0.241, 5.354, 0.229], [5.783, 1.876, 3.907], [5.35, 8.301, 1.838], [5.955, 1.759, 6.416], [6.241, 6.768, 3.713], [9.102, 0.288, 1.364], [4.965, 0.42, 8.516], [7.949, 9.117, 5.648], [6.891, 7.415, 10.579], [7.227, 1.914, 8.709], [0.68, 5.603, 8.433], [10.193, 1.275, 9.128], [3.644, 2.505, 5.461], [4.684, 2.937, 8.37], [8.943, 8.439, 1.075], [8.425, 8.86, 8.091], [0.414, 8.469, 7.657], [1.162, 3.574, 4.855], [10.361, 4.832, 2.851], [10.219, 9.532, 9.841], [8.525, 5.896, 1.239], [5.318, 9.221, 4.455]], "Si": [[2.983, 8.817, 10.449], [8.448, 7.17, 0.215], [6.408, 5.398, 6.749], [9.906, 8.439, 8.75], [4.63, 8.772, 5.898], [1.81, 4.264, 7.874], [3.618, 6.262, 6.905], [10.181, 5.398, 9.542], [5.749, 1.753, 8.044], [5.29, 2.717, 5.186], [8.971, 5.642, 2.884], [5.904, 8.653, 0.296], [2.141, 6.333, 9.205], [10.354, 0.859, 2.309], [5.307, 4.456, 8.788], [0.313, 10.719, 4.326], [1.815, 9.106, 2.293], [8.096, 9.742, 1.56], [1.348, 6.248, 1.109], [8.785, 8.621, 4.326], [2.779, 7.153, 4.346], [10.354, 2.55, 8.19], [7.361, 8.221, 6.949], [1.887, 2.748, 1.515], [0.135, 7.494, 3.863], [2.051, 8.794, 7.744], [2.248, 2.27, 4.544], [3.48, 4.425, 2.71], [1.766, 5.081, 5.02], [8.144, 3.329, 8.214], [6.315, 5.086, 3.768], [4.537, 9.569, 8.338], [5.918, 3.959, 1.033], [6.09, 8.325, 3.287], [3.305, 4.01, 10.626]]}}, "structure_relaxed_by_dft": {"cubic_cell_side_angstrom": 10.736, "positions_angstrom": {"Ca": [[2.721, 1.094, 7.209], [5.211, 1.12, 1.594], [9.091, 3.438, 1.027], [9.575, 3.311, 4.682], [1.061, 0.348, 10.411], [7.393, 0.542, 4.791], [8.379, 0.121, 9.62]], "N": [[5.178, 4.522, 2.482], [0.333, 2.126, 1.428], [6.76, 10.067, 0.553], [0.939, 7.478, 2.26], [9.134, 2.746, 6.959], [3.348, 9.569, 6.759], [6.891, 2.67, 0.883], [2.737, 9.663, 1.057], [1.211, 2.75, 7.827], [2.54, 4.947, 6.522], [7.585, 9.273, 3.168], [2.12, 7.197, 10.591], [2.717, 7.243, 7.942], [2.502, 9.735, 9.034], [9.416, 6.907, 9.528], [2.796, 2.778, 2.99], [2.966, 5.483, 3.856], [2.467, 4.756, 1.294], [0.789, 10.404, 2.67], [6.885, 4.382, 8.075], [3.982, 7.214, 5.541], [9.432, 3.86, 9.275], [1.561, 0.837, 5.108], [2.763, 4.745, 9.196], [2.99, 2.402, 0.255], [1.162, 6.691, 4.97], [4.957, 5.697, 7.675], [9.7, 1.032, 3.901], [4.991, 4.557, 10.474], [5.725, 8.925, 7.197], [10.413, 9.061, 4.563], [7.853, 4.524, 3.412], [7.397, 6.674, 6.475], [4.631, 8.728, 9.888], [9.213, 7.05, 3.783], [5.846, 4.385, 5.312]], "O": [[2.726, 8.599, 3.632], [0.249, 5.335, 0.219], [5.757, 1.868, 3.897], [5.327, 8.265, 1.831], [5.944, 1.763, 6.408], [6.239, 6.749, 3.707], [9.09, 0.286, 1.356], [4.921, 0.429, 8.497], [7.924, 9.132, 5.651], [6.876, 7.397, 10.548], [7.211, 1.898, 8.699], [0.675, 5.577, 8.409], [10.175, 1.263, 9.123], [3.636, 2.505, 5.462], [4.676, 2.946, 8.358], [8.92, 8.426, 1.068], [8.395, 8.871, 8.099], [0.397, 8.484, 7.619], [1.143, 3.563, 4.858], [10.381, 4.852, 2.841], [10.231, 9.507, 9.83], [8.52, 5.872, 1.216], [5.301, 9.205, 4.442]], "Si": [[2.979, 8.788, 10.432], [8.433, 7.156, 0.202], [6.403, 5.402, 6.736], [9.886, 8.429, 8.73], [4.607, 8.766, 5.882], [1.824, 4.24, 7.865], [3.61, 6.25, 6.89], [10.155, 5.379, 9.519], [5.729, 1.749, 8.037], [5.279, 2.72, 5.181], [8.967, 5.632, 2.867], [5.884, 8.632, 0.291], [2.128, 6.322, 9.184], [10.342, 0.859, 2.303], [5.309, 4.463, 8.775], [0.309, 10.7, 4.34], [1.811, 9.096, 2.289], [8.071, 9.728, 1.56], [1.343, 6.233, 1.116], [8.758, 8.604, 4.335], [2.781, 7.137, 4.341], [10.339, 2.532, 8.176], [7.322, 8.239, 6.955], [1.887, 2.735, 1.513], [0.133, 7.479, 3.867], [2.038, 8.779, 7.697], [2.235, 2.26, 4.548], [3.477, 4.412, 2.711], [1.761, 5.069, 5.017], [8.127, 3.307, 8.195], [6.315, 5.067, 3.759], [4.462, 9.553, 8.336], [5.933, 3.95, 1.033], [6.075, 8.307, 3.278], [3.322, 4.013, 10.61]]}}, "run_times": ["melt and quench on the learned potential PET-MAD-S 1.6 (with VASP's single points, to correct its pressure), 6 runs (98 to 101 atoms): 5,911 to 6,478 s each on 4 vCPUs (AMD EPYC).", "r²SCAN+rVV10 relaxation in VASP, 6 runs (98 to 101 atoms): 222 to 504 s each on 16 vCPUs (AMD EPYC, Intel Xeon).", "r²SCAN response to a field in VASP, 4 runs (98 to 101 atoms): 509 to 1,119 s each on 16 vCPUs (AMD EPYC, Intel Xeon).", "r²SCAN+rVV10 force constants in VASP, 4 runs (98 to 101 atoms): 393 to 934 s each on 16 vCPUs (AMD EPYC, Intel Xeon).", "r²SCAN+rVV10 elastic constants in VASP, 6 runs (98 to 101 atoms): 667 to 883 s each on 16 vCPUs (AMD EPYC, Intel Xeon).", "HSE06 levels in VASP, 4 runs (98 to 101 atoms): 98 to 161 s each on 16 vCPUs (AMD EPYC, Intel Xeon).", "r²SCAN optical spectrum in VASP, 4 runs (98 to 101 atoms): 424 to 709 s each on 16 vCPUs (AMD EPYC, Intel Xeon)."]}